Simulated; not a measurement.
{"formula": "Ag2ZnSnS4", "space_group": "I-4", "property": "surface energy and band edges", "of": {"face": "(1 0 3)", "terminations": ["S, with Zn at 0.37 Å beneath it as cut", "Sn, with S at 0.50 Å beneath it as cut"]}, "method": {"name": "r²SCAN on a slab, with HSE06 for the band edges that are marked so", "program": "dft", "known_error": "We haven't tested such a face's values against measurement."}, "notes": ["The cut breaks 5.0 Ag–S (2.55 to 2.56 Å), 3.3 Sn–S (2.42 Å) and 1.7 Zn–S (2.34 Å) bonds per nm², for the two new faces together.", "The slab's two sides differ, so its energy and stress are their means, and any pair of numbers is in the order of the terminations.", "The slab is bare and stoichiometric. A learned potential (PET-OMat) chose its cut and starting positions, from which r²SCAN relaxed it, with its middle held. A reconstruction may have been missed.", "The values leave out spin–orbit coupling.", "The remaining notes are on the crystal's structure and ground state.", "r²SCAN puts Cu's and Ag's filled d levels too high, so such a compound's gap is typically 0.6 to 1.1 eV too narrow, and can close."], "caution": "Some of these results are doubtful; see the notes after them.", "values": {"mean_surface_energy_J_per_m2": 0.53, "ionisation_energy_eV": null, "electron_affinity_eV": null, "mean_tensile_surface_stress_averaged_over_directions_N_per_m": 0.1, "outer_atoms_move_out_from_slab_middle_A": [{"S": -0.36}, {"Sn": -0.72}]}, "structure": {"cell": {"a": 5.818, "c": 10.861}, "sites": [["Ag", "2a", 0, 0, 0], ["Ag", "2c", 0, 0.5, 0.25], ["Zn", "2b", 0, 0, 0.5], ["Sn", "2d", 0, 0.5, 0.75], ["S", "8g", 0.2238, 0.2448, 0.6213]], "relaxed_in": "r²SCAN", "starting_structure": "a calculated one from the Alexandria database", "slab": {"atoms": 48, "thickness_A": 18.4, "surface_cell": {"a": 5.82, "b": 10.68, "gamma": 105.8}}}, "ground_state": {"method": "r²SCAN", "program": "dft", "energy_above_hull_meV_per_atom": 0, "magnetic_order": "none"}, "notes_on_the_results": {"notes": ["Once relaxed, the slab seems to have an electric field inside, which tilts its levels from one face to the other. So its levels are unreliable, and aren't given as values.", "Relaxing forms new S–S bonds of 2.12 Å.", "It moves Ag atoms by up to 1.3 Å, so the values are of a face that has rearranged, and may no longer end as it was cut.", "Another cut of this face, which the learned potential puts about as low or lower, wasn't calculated to the end or failed a check."]}, "run_times": {"this_property": ["The learned potential PET-OMat, first guess at the structure, which DFT may not use (8 atoms): 7 s on 4 vCPUs (AMD EPYC).", "The learned potential PET-OMat, screening and relaxations of candidate slabs, 5 runs (at most 128 atoms): from 51 s (1 face) to 3.2 min (14 faces) on 16 vCPUs, summing to 7.8 min.", "r²SCAN single point, 31 runs: from 21 s (16 atoms, 112 k-points) to 12 min (80 atoms, 40 k-points, cell with vacuum) on 16 vCPUs, summing to 64 min.", "r²SCAN single point, 5 runs: from 27 s (8 atoms, 225 k-points) to 65 s (48 atoms, 4 k-points, cell with vacuum) on 4 vCPUs (Intel Xeon), summing to 3.4 min.", "r²SCAN relaxation in a fixed cell, 4 runs (cell with vacuum): from 42 s (48 atoms, 9 k-points, 6 steps) to 91 s (48 atoms, 12 k-points, 7 steps) on 16 vCPUs, summing to 4.2 min.", "r²SCAN single point with band energies, 2 runs (cell with vacuum): 44 s (48 atoms, 15 k-points, bands at 22 k-points) and 2.7 min (64 atoms, 16 k-points, bands at 20 k-points) on 16 vCPUs.", "r²SCAN single point with band energies, 2 runs (8 atoms, bands at 1 k-point): 9 s (75 k-points) and 11 s (5×5×5 k-mesh) on 4 vCPUs (Intel Xeon).", "HSE06 single point with band energies (8 atoms, 75 k-points, bands at 1 k-point): 18 s on 16 vCPUs (Intel Xeon).", "HSE06 single point, 2 runs (cell with vacuum): 74 s (48 atoms, 4 k-points) and 2.1 min (32 atoms, 6 k-points) on 16 vCPUs.", "Together these used 23 vCPU-hours.", "These runs were for 8 cuts of its faces together."]}}